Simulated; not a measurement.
{"formula": "Ir4SiP", "space_group": "P4/mmm", "property": "Bader charges", "method": {"name": "r²SCAN, with Bader's analysis of the density", "program": "our DFT code", "known_error": "In our tests on over 100 crystals, our DFT code's and VASP's mean charges of an element differed by 0.01 e in the median, and by about 0.3 e at most, in perchlorates, where our DFT code's match a calculation with all the electrons."}, "notes": ["A Bader charge is not an oxidation state: in a salt it's usually smaller, and in an alloy it also counts how the atoms share the space.", "Our own script averages the atoms' charges, and gives any maximum of the density on a bond between two like atoms of a non-metal or metalloid to those atoms.", "Electrons between the atoms, as in an electride, count as an atom's unless the density has a maximum there.", "The values leave out spin–orbit coupling."], "values": {"mean_charges_e": {"Ir": -0.55, "Si": 1.9, "P": 0.31}, "mean_basin_volumes_Å3": {"Ir": 17.6, "Si": 6.2, "P": 10.3}}, "structure": {"cell": {"a": 3.942, "c": 5.582}, "sites": [["Ir", "4i", 0, 0.5, 0.2533], ["Si", "1a", 0, 0, 0], ["P", "1d", 0.5, 0.5, 0.5]], "relaxed_in": "r²SCAN", "starting_structure": "a calculated one from the Open Quantum Materials Database"}, "ground_state": {"method": "r²SCAN", "program": "our DFT code", "energy_above_hull_meV_per_atom": 0, "magnetic_order": "none"}, "run_times": {"this_property": ["Our DFT code, r²SCAN single point with Bader charges (6 atoms, 972 k-points): 42 s on 4 vCPUs (AMD EPYC)."]}}